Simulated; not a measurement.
{"series": "recombinative desorption, as the site changes (reaction: Cl* + H* → HCl(g); crystal: Si; face: (001)-2×1; cover of the other sites: none; strain: strained by +1.5% in its plane)", "what_changes": "the site", "about": "These values are gathered from the members' own records, and the series may have further members that aren't given here. A pair of members is compared in the methods that have both. The methods disagree on it if two put it in opposite orders, each by more than any stated margin, and it's otherwise too close to tell if one is within that margin. Signs are counted likewise. A percentage is null where the mean size is within the margin. Agreement between methods doesn't show that they're right.", "quantities": [{"quantity": "the largest rise on the whole way from the reactants to the products, any desorption included, in eV", "methods_and_checks": ["Plane-wave PAW DFT on slabs in the DFT code, with no zero-point terms. A learned potential proposed the structures, r²SCAN+rVV10 converged them, and any other method is a single point on those. This sort of step missed our check against measurements. Against 6 measured barriers to the desorption of H₂ from Si, Ge and diamond, and of HCl and HBr from Ge, with zero-point terms added and the lowest of our mechanisms for each, r²SCAN+rVV10 was off by 0.33 eV on average (15% of their mean size), and too high in 4. On the same structures the error was 0.34 eV (15%) in HSE06-D3(BJ), 0.43 eV (19%) in rev-vdW-DF2, 0.49 eV (21%) in RPBE. Of 8 differences over 0.3 eV between those cases, r²SCAN+rVV10 had the right sign in 8, and was off by 0.63 eV (39%) on average. Most of the references rest on desorption peaks with an assumed prefactor, and are uncertain by about 15%. The largest misses, on diamond, are each for one mechanism. RPBE has no dispersion term, so can put a state that dispersion binds, as it does a large adsorbed molecule, far too high. The methods' agreement is therefore also counted without it."], "members": [{"member": "at neighbouring atoms of two dimers in one row (Si–Cl and Si–H)", "note": "No saddle was found.", "r²SCAN+rVV10": 2.87, "HSE06-D3(BJ)": 2.73, "rev-vdW-DF2": 2.42, "RPBE": 2.12}, {"member": "at the two atoms of one dimer (Si–Cl and Si–H)", "note": "No saddle was found. Its own record lists a doubt.", "r²SCAN+rVV10": 2.95, "HSE06-D3(BJ)": 2.86, "rev-vdW-DF2": 2.68, "RPBE": 2.42}], "agreement": {"margin": 0.03, "all methods but RPBE": {"on_each_member's_sign": {"agree": 2, "disagree": 0}, "on_each_pair's_order": {"agree": 1, "disagree": 0}}, "all methods": {"on_each_member's_sign": {"agree": 2, "disagree": 0}, "on_each_pair's_order": {"agree": 1, "disagree": 0}}, "HSE06-D3(BJ) against r²SCAN+rVV10": {"on_each_member's_sign": {"agree": 2, "disagree": 0}, "on_each_pair's_order": {"agree": 1, "disagree": 0}, "mean_difference": -0.115, "mean_absolute_difference_as_percent_of_the_mean_size": 4.0, "mean_absolute_difference_in_changes_between_members_as_percent_of_their_mean_size": 62.5}, "rev-vdW-DF2 against r²SCAN+rVV10": {"on_each_member's_sign": {"agree": 2, "disagree": 0}, "on_each_pair's_order": {"agree": 1, "disagree": 0}, "mean_difference": -0.36, "mean_absolute_difference_as_percent_of_the_mean_size": 12.4, "mean_absolute_difference_in_changes_between_members_as_percent_of_their_mean_size": 225.0}, "RPBE against r²SCAN+rVV10": {"on_each_member's_sign": {"agree": 2, "disagree": 0}, "on_each_pair's_order": {"agree": 1, "disagree": 0}, "mean_difference": -0.64, "mean_absolute_difference_as_percent_of_the_mean_size": 22.0, "mean_absolute_difference_in_changes_between_members_as_percent_of_their_mean_size": 275.0}}}, {"quantity": "the reaction energy, in eV", "methods_and_checks": ["Plane-wave PAW DFT on slabs in the DFT code, with no zero-point terms. A learned potential proposed the structures, r²SCAN+rVV10 converged them, and any other method is a single point on those. This sort of step missed our check against measurements. Against 6 measured barriers to the desorption of H₂ from Si, Ge and diamond, and of HCl and HBr from Ge, with zero-point terms added and the lowest of our mechanisms for each, r²SCAN+rVV10 was off by 0.33 eV on average (15% of their mean size), and too high in 4. On the same structures the error was 0.34 eV (15%) in HSE06-D3(BJ), 0.43 eV (19%) in rev-vdW-DF2, 0.49 eV (21%) in RPBE. Of 8 differences over 0.3 eV between those cases, r²SCAN+rVV10 had the right sign in 8, and was off by 0.63 eV (39%) on average. Most of the references rest on desorption peaks with an assumed prefactor, and are uncertain by about 15%. The largest misses, on diamond, are each for one mechanism. RPBE has no dispersion term, so can put a state that dispersion binds, as it does a large adsorbed molecule, far too high. The methods' agreement is therefore also counted without it."], "members": [{"member": "at neighbouring atoms of two dimers in one row (Si–Cl and Si–H)", "r²SCAN+rVV10": 2.87, "HSE06-D3(BJ)": 2.73, "rev-vdW-DF2": 2.42, "RPBE": 2.12}, {"member": "at the two atoms of one dimer (Si–Cl and Si–H)", "note": "Its own record lists a doubt.", "r²SCAN+rVV10": 2.95, "HSE06-D3(BJ)": 2.86, "rev-vdW-DF2": 2.68, "RPBE": 2.36}], "agreement": {"margin": 0.03, "all methods but RPBE": {"on_each_member's_sign": {"agree": 2, "disagree": 0}, "on_each_pair's_order": {"agree": 1, "disagree": 0}}, "all methods": {"on_each_member's_sign": {"agree": 2, "disagree": 0}, "on_each_pair's_order": {"agree": 1, "disagree": 0}}, "HSE06-D3(BJ) against r²SCAN+rVV10": {"on_each_member's_sign": {"agree": 2, "disagree": 0}, "on_each_pair's_order": {"agree": 1, "disagree": 0}, "mean_difference": -0.115, "mean_absolute_difference_as_percent_of_the_mean_size": 4.0, "mean_absolute_difference_in_changes_between_members_as_percent_of_their_mean_size": 62.5}, "rev-vdW-DF2 against r²SCAN+rVV10": {"on_each_member's_sign": {"agree": 2, "disagree": 0}, "on_each_pair's_order": {"agree": 1, "disagree": 0}, "mean_difference": -0.36, "mean_absolute_difference_as_percent_of_the_mean_size": 12.4, "mean_absolute_difference_in_changes_between_members_as_percent_of_their_mean_size": 225.0}, "RPBE against r²SCAN+rVV10": {"on_each_member's_sign": {"agree": 2, "disagree": 0}, "on_each_pair's_order": {"agree": 1, "disagree": 0}, "mean_difference": -0.67, "mean_absolute_difference_as_percent_of_the_mean_size": 23.0, "mean_absolute_difference_in_changes_between_members_as_percent_of_their_mean_size": 200.0}}}]}